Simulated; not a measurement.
{"property": "core-level binding energies and their shifts (XPS)", "surface": "Mo(110), with half a layer of O in threefold hollows (2×1)", "species": "WCl5 (tungsten pentachloride), after a reaction on the surface. It is split into Cl4W (bonded to the surface's Mo and O) and Cl (bonded to the surface's Mo). Within the adsorbate 1 W–Cl bond opened.", "structure_from": "r²SCAN+rVV10 in our DFT code relaxed it, after a search with a learned potential. That search was for the whole adsorbate and met this product on the way, so other products may lie lower, and the barrier to it wasn't calculated. In that functional it lies at -3.68 eV from the clean slab and the free adsorbate.", "series": ["Core levels of the products of the adsorption of compounds of W on Mo(110), with half a layer of O in threefold hollows (2×1), changing the ligands", "Core levels of the products of the adsorption of the compounds MCl5 on Mo(110), with half a layer of O in threefold hollows (2×1), changing the central atom M", "Core levels of the products of the adsorption of WCl5 on metals with adsorbed O, changing the metal, with its usual cover of O", "Core levels of the products of the adsorption of WCl5 on the metals, nitrides and oxides that meet in selective deposition, changing the surface"], "slab": "The slab was cut from the bulk crystal, with 4 atomic layers. The lowest 2 are held at the bulk's places. Here its cell has 64 Mo, 8 O, W and 5 Cl in all, on 1.12 nm², which makes 0.89 of the added species per nm². The pattern of O is borrowed from W(110).", "definition": "A binding energy is the energy that takes one electron out of that atom's core shell, with the other electrons relaxed and the nuclei held, as in the main line of an X-ray photoelectron spectrum (XPS). It counts from the Fermi level. For a shift from a gas, the clean face's work function is added. A shift is this line less the other, so that a positive one is a higher binding energy. Its initial-state part is the change in the depth of the shell's Kohn–Sham level without a hole, and its final-state part is the rest, which is negative where the hole is better screened. Satellites, multiplets and vibrations are left out.", "method": "Plane-wave PAW DFT in VASP 6.6.1, in r²SCAN, RPBE and PBEsol, all on that one structure, with a cutoff of 450 eV, real-space projectors, Gaussian smearing of 0.15 eV, a Γ-centred 3×3 mesh, and the Coulomb kernel cut off across the vacuum. The PAW files are Mo_sv, O, W_sv_GW and Cl_GW. Each energy is the difference of two self-consistent total energies, with and without the hole (ΔSCF). The hole is spherical and has no spin, and the rest of the core is frozen. The runs are spin-polarised, with a free moment. The electron goes to the Fermi level. Our own classical correction, for a charge and its mirror image with the calculated dipole, takes out the repulsion of the hole's periodic images. Where a run lost the species' moment, it was started again with a moment held at first and then freed, and the lower state is used, unless that start failed or strongly magnetised the slab. Charges are Bader's, from critic2, and count the hole's own. They're only a rough guide to a shift, since a hole makes its atom's basin swell, and the border between two atoms of one element moves easily. So a species' gain of Bader electrons overstates what the hole draws from the slab, most of all where its atom is bonded to the surface. A bond here is a distance within about 0.4 Å of the sum of two covalent radii.", "scale": "The calculation gives only differences, so each functional is made to match one measured line of each element, which no shift depends on: W 4f7/2 at 31.4 eV from the Fermi level in tungsten (as given by the X-Ray Data Booklet); Cl 2p3/2 at 207.39 eV in HCl gas (as given by Beach, 1985); Mo 3d5/2 at 227.9 eV from the Fermi level in molybdenum (as given by the X-Ray Data Booklet); O 1s at 539.9 eV in H2O gas (as given by Ozaki et al., 2016).", "known_errors": "Our lab check was on faces of metals, clean and with atoms or small molecules. r²SCAN missed 19 measured shifts of the substrate's own top atoms by 0.07 eV on average, or 20% of their mean size (RPBE by 0.06 eV and PBEsol by 0.06 eV), and by 0.1 at most, and had the right sign in 15 of the 15 of 0.2 eV or more. It missed 34 binding energies by 0.20 eV on average, or 0.05% (RPBE by 0.26 eV and PBEsol by 0.27 eV), and by 0.7 at most. In a change of those from one species or surface to another it missed by 0.29 eV, or 23% of the changes' mean size. That met our own marks. It had no case like this one, with such a species on this sort of substrate, so these values' errors may be larger. A transition metal's own line in a compound is less sure: r²SCAN missed 6 measured shifts of Ti, Cr, Fe and Co between gases by 0.45 eV on average, or 18% (HSE06 by 0.30 eV). The scale of W is set in a metallic crystal, and carries over to other materials less well. On such scales r²SCAN's binding energies of gases were off from measurements by -0.1 to +0.1 eV for Sn, -1.2 to -0.3 eV for Ti, -1.1 to -0.3 eV for Cr, +0.3 to +0.4 eV for Fe and +0.2 to +0.9 eV for Co (at most 0.3%), and no other element was tested. A distance between such a line and another element's has that error too, and shifts between like compounds should be surer. On the molecules by which we chose the PAW files, r²SCAN's shifts differed on average from those of all-electron PySCF, whose whole core relaxes, by 0.07 eV for W (1%; 4 molecules; 0.03 eV in the final-state part alone), 0.09 eV for Cl (3%; 7 molecules; 0.03 eV in the final-state part alone), 0.17 eV for Mo (3%; 4 molecules; 0.04 eV in the final-state part alone) and 0.03 eV for O (2%; 8 molecules; 0.05 eV in the final-state part alone). In tests on Al, Cu or Ru, a line moved by 0.02 eV on average and 0.07 at most with the holes twice as far apart, at the same coverage (6 holes, in PBEsol); by 0.01 eV on average and 0.02 at most with a finer k-mesh (6 holes, in PBEsol); by 0.04 eV on average and 0.14 at most with a cutoff of 600 eV and exact projectors (6 holes, in r²SCAN). At the top of a tall species the holes' distance moved one by 0.11 eV. No thicker slab of a metal was tested. No shift of a surface species from a free molecule was checked against measurements, and such a one also has the error of the face's vacuum level. The lines are for this coverage, and include the field of the species in the other cells. In three PBEsol tests outside metals, a quarter of the coverage moved a line by 0.14 to 0.37 eV, or 14 to 27% of the species' change to the vacuum level. A line also depends on its structure: bonds 0.02 Å shorter moved one molecule's Hf 4f by 0.22 eV.", "substrate": {"about": "Its own lines are of a hole in a supercell of 64 atoms of the bulk crystal, at the slab's calculated lattice. The scales' crystals have lattices of their own, so even a pure metal's line can differ a little from the one that sets its scale.", "binding_energy_eV": {"Mo 3d5/2": {"r²SCAN": 227.9, "RPBE": 227.9, "PBEsol": 227.9}}, "clean_face's_work_function_eV": {"r²SCAN": 5.09, "RPBE": 4.9, "PBEsol": 5.16}, "work_function_with_the_species_in_r²SCAN_eV": 5.46}, "lines": [{"line": "W 4f7/2", "atom": "W1", "which_is": "W in Cl4W, bonded to 4 Cl, and to 2 O of the surface", "atoms_like_it_with_itself": 1, "bond_lengths_ang": {"Cl": [2.28, 2.33, 2.39, 2.54], "surface O": [1.97, 2.11]}, "height_over_the_clean_face's_outermost_heavy_atom_ang": 1.5, "doubt": "The atom has a moment, so its measured line is split by the hole's spin, and this is only about the mean of those parts.", "binding_energy_eV": {"r²SCAN": 32.74, "RPBE": 32.76, "PBEsol": 32.79}, "shifts": [{"from": "free WF6's W bonded to 6 F", "eV": {"r²SCAN": -8.04, "RPBE": -7.52, "PBEsol": -7.23}, "initial-state_part_in_r²SCAN_eV": -3.46, "final-state_part_in_r²SCAN_eV": -4.58}], "in_r²SCAN": {"bader_charge_without_and_with_the_hole_e": [2.06, 1.69], "species'_gain_of_bader_electrons_with_the_hole": 1.2, "moment_without_and_with_the_hole_muB": [0.87, 1.55], "correction_for_the_hole's_images_already_included_eV": 0.0}}, {"line": "Cl 2p3/2", "atom": "Cl2", "which_is": "Cl, bonded to 3 Mo of the surface", "atoms_like_it_with_itself": 1, "bond_lengths_ang": {"surface Mo": [2.48, 2.58, 2.61]}, "height_over_the_clean_face's_outermost_heavy_atom_ang": 0.8, "binding_energy_eV": {"r²SCAN": 198.87, "RPBE": 198.94, "PBEsol": 199.0}, "shifts": [{"from": "free HCl's Cl bonded to H", "eV": {"r²SCAN": -3.43, "RPBE": -3.55, "PBEsol": -3.23}, "initial-state_part_in_r²SCAN_eV": 0.89, "final-state_part_in_r²SCAN_eV": -4.32}], "in_r²SCAN": {"bader_charge_without_and_with_the_hole_e": [-0.53, -0.03], "species'_gain_of_bader_electrons_with_the_hole": 0.56, "correction_for_the_hole's_images_already_included_eV": 0.0}}, {"line": "Cl 2p3/2", "atom": "Cl3", "which_is": "Cl in Cl4W, bonded to W, and to 2 Mo of the surface", "atoms_like_it_with_itself": 1, "bond_lengths_ang": {"W": [2.54], "surface Mo": [2.5, 2.74]}, "height_over_the_clean_face's_outermost_heavy_atom_ang": 1.1, "binding_energy_eV": {"r²SCAN": 199.0, "RPBE": 199.08, "PBEsol": 199.16}, "shifts": [{"from": "free HCl's Cl bonded to H", "eV": {"r²SCAN": -3.29, "RPBE": -3.4, "PBEsol": -3.07}, "initial-state_part_in_r²SCAN_eV": 0.98, "final-state_part_in_r²SCAN_eV": -4.27}], "in_r²SCAN": {"bader_charge_without_and_with_the_hole_e": [-0.56, -0.04], "species'_gain_of_bader_electrons_with_the_hole": 0.63, "correction_for_the_hole's_images_already_included_eV": -0.01}}, {"line": "Cl 2p3/2", "atom": "Cl4", "which_is": "Cl in Cl4W, bonded to W, and to Mo of the surface", "atoms_like_it_with_itself": 1, "bond_lengths_ang": {"W": [2.39], "surface Mo": [2.62]}, "height_over_the_clean_face's_outermost_heavy_atom_ang": 1.5, "binding_energy_eV": {"r²SCAN": 198.83, "RPBE": 198.9, "PBEsol": 198.97}, "shifts": [{"from": "free HCl's Cl bonded to H", "eV": {"r²SCAN": -3.47, "RPBE": -3.59, "PBEsol": -3.27}, "initial-state_part_in_r²SCAN_eV": 0.74, "final-state_part_in_r²SCAN_eV": -4.21}], "in_r²SCAN": {"bader_charge_without_and_with_the_hole_e": [-0.53, -0.01], "species'_gain_of_bader_electrons_with_the_hole": 0.72, "correction_for_the_hole's_images_already_included_eV": 0.0}}, {"line": "Cl 2p3/2", "atom": "Cl5", "which_is": "Cl in Cl4W, bonded to W", "atoms_like_it_with_itself": 2, "bond_lengths_ang": {"W": [2.33]}, "height_over_the_clean_face's_outermost_heavy_atom_ang": 2.2, "binding_energy_eV": {"r²SCAN": 198.03, "RPBE": 198.16, "PBEsol": 198.21}, "shifts": [{"from": "free HCl's Cl bonded to H", "eV": {"r²SCAN": -4.26, "RPBE": -4.33, "PBEsol": -4.02}, "initial-state_part_in_r²SCAN_eV": -0.25, "final-state_part_in_r²SCAN_eV": -4.01}], "in_r²SCAN": {"bader_charge_without_and_with_the_hole_e": [-0.51, 0.04], "species'_gain_of_bader_electrons_with_the_hole": 0.72, "range_of_the_like_atoms'_initial-state_shifts_from_this_one_eV": [0.0, 0.07], "correction_for_the_hole's_images_already_included_eV": -0.02}}, {"line": "Mo 3d5/2", "atom": "Mo6", "which_is": "surface Mo bonded to O and 10 Mo, and to Cl of the species", "atoms_like_it_with_itself": 4, "bond_lengths_ang": {"O": [2.05], "Mo": "2.60 to 3.23", "species Cl": [2.61]}, "height_over_the_clean_face's_outermost_heavy_atom_ang": -1.1, "binding_energy_eV": {"r²SCAN": 228.09, "RPBE": 228.04, "PBEsol": 228.04}, "shifts": [{"from": "the substrate's own line", "eV": {"r²SCAN": 0.2, "RPBE": 0.15, "PBEsol": 0.15}, "initial-state_part_in_r²SCAN_eV": 0.35, "final-state_part_in_r²SCAN_eV": -0.15}], "in_r²SCAN": {"bader_charge_without_and_with_the_hole_e": [0.51, 0.07], "range_of_the_like_atoms'_initial-state_shifts_from_this_one_eV": [-0.1, 0.07], "correction_for_the_hole's_images_already_included_eV": 0.0}}, {"line": "O 1s", "atom": "O7", "which_is": "surface O bonded to 3 Mo, and to W of the species", "atoms_like_it_with_itself": 2, "bond_lengths_ang": {"Mo": [2.05, 2.08, 2.11], "species W": [2.11]}, "height_over_the_clean_face's_outermost_heavy_atom_ang": 0.0, "binding_energy_eV": {"r²SCAN": 530.83, "RPBE": 530.93, "PBEsol": 531.19}, "in_r²SCAN": {"bader_charge_without_and_with_the_hole_e": [-1.17, -0.8], "range_of_the_like_atoms'_initial-state_shifts_from_this_one_eV": [0.0, 0.28], "correction_for_the_hole's_images_already_included_eV": 0.0}}, {"line": "Mo 3d5/2", "atom": "Mo8", "which_is": "surface Mo bonded to 2 O and 10 Mo, and to Cl of the species", "atoms_like_it_with_itself": 2, "bond_lengths_ang": {"O": [2.03, 2.08], "Mo": "2.59 to 3.19", "species Cl": [2.74]}, "height_over_the_clean_face's_outermost_heavy_atom_ang": -1.1, "binding_energy_eV": {"r²SCAN": 228.3, "RPBE": 228.24, "PBEsol": 228.24}, "shifts": [{"from": "the substrate's own line", "eV": {"r²SCAN": 0.4, "RPBE": 0.35, "PBEsol": 0.34}, "initial-state_part_in_r²SCAN_eV": 0.47, "final-state_part_in_r²SCAN_eV": -0.07}], "in_r²SCAN": {"bader_charge_without_and_with_the_hole_e": [0.69, 0.22], "range_of_the_like_atoms'_initial-state_shifts_from_this_one_eV": [0.0, 0.13], "correction_for_the_hole's_images_already_included_eV": 0.0}}], "agreement_of_the_functionals": {"shifts_whose_sign_they_agree_on": 7, "shifts_whose_sign_they_disagree_on": 0, "their_mean_span": "0.31 eV, or 9% of the shifts' mean size"}, "clean_face's_top_atoms'_binding_energies_in_r²SCAN_eV": ["O bonded to 3 Mo, 0.0 Å deep: 530.12", "Mo bonded to 2 O and 10 Mo, 1.1 Å deep: 228.29", "Mo bonded to O and 10 Mo, 1.2 Å deep: 228.05", "Mo bonded to 14 Mo, 3.4 Å deep: 228.01"], "structure": {"about": "In Å, with z along the outward normal. The atoms with lines are numbered, and the rest of the species and the slab's nearest atoms follow.", "cell_ang": [[10.891, 0.0, 0.0], [-3.63, 10.268, 0.0], [0.0, 0.0, 22.0]], "atoms": ["W1 0.00 0.00 0.00", "Cl2 2.08 4.05 -0.67", "Cl3 -2.35 0.90 -0.37", "Cl4 -0.94 -2.20 0.01", "Cl5 2.19 0.31 0.73", "Mo6 2.30 5.78 -2.62", "O7 1.12 -1.03 -1.46", "Mo8 -3.87 0.51 -2.62", "Cl -0.61 0.41 2.16", "O 0.29 1.43 -1.33", "O -5.28 1.47 -1.51", "Mo 2.49 -2.02 -2.62", "O 3.81 6.60 -1.49", "Mo 1.62 0.58 -2.69", "O -4.46 -1.15 -1.51", "Mo -0.42 -1.97 -2.54", "Mo 3.33 3.15 -2.61", "Mo -1.29 0.57 -2.61", "Mo 0.64 3.13 -2.60", "Mo -0.30 5.69 -2.63", "Mo 1.42 8.29 -2.69", "Mo -4.80 -0.73 -4.84", "Mo 1.55 4.42 -4.85", "Mo -3.02 -2.08 -2.64", "Mo -4.75 3.09 -2.65", "O -1.70 6.63 -1.50", "Mo 3.37 6.99 -4.83", "Mo -2.98 1.84 -4.89", "Mo -6.72 0.68 -2.68", "O -6.08 4.03 -1.49", "Mo 5.20 5.65 -2.63", "O -0.81 4.07 -1.51", "Mo 0.63 6.98 -4.89"]}, "run_times": ["the ground state of a slab in VASP, in PBEsol and then RPBE and then r²SCAN (78 atoms): 20,096 s on 16 vCPUs (AMD EPYC).", "a core hole of a slab in VASP, in PBEsol and then RPBE and then r²SCAN, 8 runs (78 atoms): 7,805 to 17,769 s each on 16 vCPUs (AMD EPYC, Intel Xeon).", "a core hole of a slab in VASP, in r²SCAN and then RPBE and then PBEsol (78 atoms): 17,504 s on 16 vCPUs (AMD EPYC)."]}